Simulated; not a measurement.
{"formula": "FeSO4·4H2O", "space_group": "P2_1/c", "property": "band gap", "method": {"name": "HSE06, without phonons or spin–orbit coupling", "program": "dft", "known_error": "In our tests on 44 magnetic insulators of 3d metals, HSE06 missed the measured gap, mostly an edge of absorption, by 0.7 eV on average, and was usually too wide."}, "notes": ["Excitations within a partly filled d shell can absorb light far below this gap.", "Coordinates of k are in the reciprocal axes of the conventional cell.", "The remaining notes are on the crystal's structure and ground state.", "r²SCAN+U+rVV10 can choose the wrong magnetic order, or give one to a crystal that really has none."], "caution": "The crystal's structure or ground state is in some doubt; see the notes after the results.", "values": {"band_gap_eV": 4.36, "gap_type": "direct", "valence_top_at": "Γ", "conduction_bottom_at": "Γ", "least_direct_gap_eV": 4.36, "sizes_of_the_largest_moments_within_atomic_spheres_μB": {"Fe": 3.51}}, "structure": {"cell": {"a": 5.855, "b": 13.439, "c": 9.88, "beta": 127.1}, "sites": [["Fe", "4e", 0.1497, 0.1019, 0.2201], ["H", "4e", 0.0377, 0.7635, 0.2133], ["H", "4e", 0.132, 0.5154, 0.1695], ["H", "4e", 0.097, 0.0879, 0.4756], ["H", "4e", 0.1346, 0.193, 0.7233], ["H", "4e", 0.3361, 0.6808, 0.0447], ["H", "4e", 0.3708, 0.0876, 0.042], ["H", "4e", 0.3587, 0.5971, 0.9408], ["H", "4e", 0.4865, 0.1833, 0.1557], ["S", "4e", 0.3767, 0.6118, 0.6768], ["O", "4e", -0.0177, 0.075, 0.3541], ["O", "4e", 0.0273, 0.2491, 0.2181], ["O", "4e", 0.2427, 0.5535, 0.7405], ["O", "4e", 0.2724, 0.5745, 0.5072], ["O", "4e", 0.3067, 0.7176, 0.6708], ["O", "4e", 0.3194, 0.1407, 0.0853], ["O", "4e", 0.3067, 0.098, 0.7054], ["O", "4e", 0.4287, 0.6182, 0.0547]], "relaxed_in": "r²SCAN+U+rVV10 (U = 2.5 eV on Fe)", "starting_structure": "a measured one from the Crystallography Open Database"}, "ground_state": {"method": "r²SCAN+U+rVV10", "program": "dft", "energy_above_hull_meV_per_atom": 0, "band_gap_eV": 3.63, "magnetic_order": "antiferromagnetic", "kind_of_order_is_decided_in_this_method": false}, "notes_on_the_results": {"notes": ["The valence bands are as high at the zone-boundary point k = (0, 0, 0.5), to within 0.01 eV.", "The remaining notes are on the crystal's structure and ground state.", "The magnetic order is undecided, since the lowest states are too close to rank with confidence."]}, "run_times": {"this_property": ["HSE06 single point with band energies (72 atoms, 12 k-points, bands at 7 k-points, spin-polarised): 3.0 min on 32 vCPUs (Intel Xeon)."]}}